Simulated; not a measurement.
{"material": "amorphous La₀.₉Al₀.₁O₁.₅ on GaN", "family": "amorphous insulators on GaN and silicon carbide", "design": {"channel": "GaN", "host": "La", "guest": "Al", "share": 0.1, "nitrogen": 0}, "what": "one periodic stack of partly crystallised La₀.₉Al₀.₁O₁.₅ and GaN(0001), with two interfaces", "formula": "Al4Ga120La36H18N120O69", "method": "Quenched from the melt with the learned potential PET-MAD, and partly relaxed in r²SCAN with the channel's inner planes held. The barriers use this stack's line-up, HSE06 edges for the channel, and dielectric-dependent PBE0 edges for the vibrating glass. The channel is two mirrored halves, whose backs are capped with hydrogen and face each other across a gap.", "check_against_measurements": {"summary": "Barriers for holes were compared with 18 photoemission values from three groups, mostly of simple oxides on GaN. A change of insulator within one group's values was 0.63 eV off, against 1.03 eV for predicting no change, but among the metal oxides alone it was hardly better than predicting no change. Barriers for electrons failed the same check (1.6 eV off, no better than no change), and oxynitrides, the interface's own dipole and the other properties are unchecked.", "properties": {"barrier for holes": {"bar": "missed, with an error in a change of 0.63 eV, where 0.5 was allowed and predicting no change gives 1.03", "least_change_taken_as_resolved": "0.65 eV"}}, "failed": {"barrier for electrons": "an error in a change of 1.63 eV, against a bar of 0.50 and 1.60 for predicting no change"}}, "known_limit": "Against 12 measured cases on GaN and SiC, ten of this method's conduction edges were within about 0.8 eV, as often high as low. MgO's was about 3 eV too low, and that of an oxide of Al and Ti 1.5 eV too high. So a change in the barrier for electrons between insulators was no better than predicting none.", "caveats": ["By our own rule, a cell is partly crystallised if its cations' strongest Bragg peak is over half a perfect crystal's. Glassy ones have 0.15 to 0.4 of it, and some lie between.", "The hybrid's gaps of these glasses can miss those of real films by about 2 eV either way. Silica's is 9.9 eV against a measured 8.9 (Afanas'ev and Stesmans, 2000), and MgO's barriers on GaN are 2.3 eV for holes and 0.1 for electrons, against a measured 1.2 and 2.8 (Supardan and colleagues, 2019)."], "against_photoemission": "This very pair wasn't compared. In the check's La₂O₃ on GaN, the barrier for holes is 0.97 eV below one group's measured value. This design may miss by another amount.", "quench_ps": 13.8, "partly_crystallised": true, "strongest_bragg_peak_of_the_cations": 0.583, "barriers_ev": {"electrons": 1.953, "holes": 0.173}, "r2scan_gap_at_one_k_point_ev": 1.938, "largest_force_left_ev_angstrom": 0.066, "structure_from_learned_potential": {"lattice_angstrom": [[9.567, 5.524, 0.0], [-9.567, 5.524, 0.0], [0.0, 0.0, 48.799]], "sites_fractional": [["Ga", 0.0059, 0.5039, 0.5754], ["Ga", 0.1629, 0.834, 0.5783], ["Ga", 0.9969, 0.9997, 0.5745], ["Ga", 0.1686, 0.3383, 0.5655], ["Ga", 0.3354, 0.6699, 0.5772], ["Ga", 0.3335, 0.1689, 0.5635], ["Ga", 0.4939, 0.4929, 0.5772], ["Ga", 0.6673, 0.8384, 0.5757], ["Ga", 0.4981, 0.9968, 0.5746], ["Ga", 0.6581, 0.3235, 0.5758], ["Ga", 0.8278, 0.6641, 0.5755], ["Ga", 0.8329, 0.167, 0.5757], ["N", 0.1698, 0.6726, 0.5629], ["N", 0.3289, 0.9983, 0.5615], ["N", 0.1652, 0.1684, 0.56], ["N", 0.3353, 0.5043, 0.5612], ["N", 0.4982, 0.832, 0.5616], ["N", 0.5013, 0.3355, 0.5602], ["N", 0.6602, 0.664, 0.563], ["N", 0.8338, 0.0026, 0.5614], ["N", 0.6656, 0.1634, 0.5616], ["N", 0.8308, 0.4947, 0.5634], ["N", 0.9977, 0.832, 0.5624], ["N", 0.9993, 0.3345, 0.5612], ["Ga", 0.1677, 0.6679, 0.5226], ["Ga", 0.3326, 0.9954, 0.5208], ["Ga", 0.1637, 0.1649, 0.5191], ["Ga", 0.3371, 0.5042, 0.5209], ["Ga", 0.5002, 0.8327, 0.522], ["Ga", 0.5042, 0.3376, 0.5203], ["Ga", 0.6664, 0.6672, 0.5227], ["Ga", 0.8324, 0.9999, 0.5218], ["Ga", 0.6665, 0.1662, 0.5219], ["Ga", 0.8331, 0.4996, 0.5226], ["Ga", 1.0, 0.8323, 0.5224], ["Ga", 0.9967, 0.3333, 0.5207], ["N", 0.0, 0.5, 0.5086], ["N", 0.1667, 0.8333, 0.5086], ["N", 0.0, 0.0, 0.5086], ["N", 0.1667, 0.3333, 0.5086], ["N", 0.3333, 0.6667, 0.5086], ["N", 0.3333, 0.1667, 0.5086], ["N", 0.5, 0.5, 0.5086], ["N", 0.6667, 0.8333, 0.5086], ["N", 0.5, 0.0, 0.5086], ["N", 0.6667, 0.3333, 0.5086], ["N", 0.8333, 0.6667, 0.5086], ["N", 0.8333, 0.1667, 0.5086], ["Ga", 0.0, 0.5, 0.4685], ["Ga", 0.1667, 0.8333, 0.4685], ["Ga", 0.0, 0.0, 0.4685], ["Ga", 0.1667, 0.3333, 0.4685], ["Ga", 0.3333, 0.6667, 0.4685], ["Ga", 0.3333, 0.1667, 0.4685], ["Ga", 0.5, 0.5, 0.4685], ["Ga", 0.6667, 0.8333, 0.4685], ["Ga", 0.5, 0.0, 0.4685], ["Ga", 0.6667, 0.3333, 0.4685], ["Ga", 0.8333, 0.6667, 0.4685], ["Ga", 0.8333, 0.1667, 0.4685], ["N", 0.1667, 0.6667, 0.4554], ["N", 0.3333, 1.0, 0.4554], ["N", 0.1667, 0.1667, 0.4554], ["N", 0.3333, 0.5, 0.4554], ["N", 0.5, 0.8333, 0.4554], ["N", 0.5, 0.3333, 0.4554], ["N", 0.6667, 0.6667, 0.4554], ["N", 0.8333, 1.0, 0.4554], ["N", 0.6667, 0.1667, 0.4554], ["N", 0.8333, 0.5, 0.4554], ["N", 0.0, 0.8333, 0.4554], ["N", 1.0, 0.3333, 0.4554], ["Ga", 0.1667, 0.6667, 0.4153], ["Ga", 0.3333, 1.0, 0.4153], ["Ga", 0.1667, 0.1667, 0.4153], ["Ga", 0.3333, 0.5, 0.4153], ["Ga", 0.5, 0.8333, 0.4153], ["Ga", 0.5, 0.3333, 0.4153], ["Ga", 0.6667, 0.6667, 0.4153], ["Ga", 0.8333, 1.0, 0.4153], ["Ga", 0.6667, 0.1667, 0.4153], ["Ga", 0.8333, 0.5, 0.4153], ["Ga", 0.0, 0.8333, 0.4153], ["Ga", 1.0, 0.3333, 0.4153], ["N", 0.0, 0.5, 0.4022], ["N", 0.1667, 0.8333, 0.4022], ["N", 0.0, 0.0, 0.4022], ["N", 0.1667, 0.3333, 0.4022], ["N", 0.3333, 0.6667, 0.4022], ["N", 0.3333, 0.1667, 0.4022], ["N", 0.5, 0.5, 0.4022], ["N", 0.6667, 0.8333, 0.4022], ["N", 0.5, 0.0, 0.4022], ["N", 0.6667, 0.3333, 0.4022], ["N", 0.8333, 0.6667, 0.4022], ["N", 0.8333, 0.1667, 0.4022], ["Ga", 0.0, 0.5, 0.3621], ["Ga", 0.1667, 0.8333, 0.3621], ["Ga", 0.0, 0.0, 0.3621], ["Ga", 0.1667, 0.3333, 0.3621], ["Ga", 0.3333, 0.6667, 0.3621], ["Ga", 0.3333, 0.1667, 0.3621], ["Ga", 0.5, 0.5, 0.3621], ["Ga", 0.6667, 0.8333, 0.3621], ["Ga", 0.5, 0.0, 0.3621], ["Ga", 0.6667, 0.3333, 0.3621], ["Ga", 0.8333, 0.6667, 0.3621], ["Ga", 0.8333, 0.1667, 0.3621], ["N", 0.1667, 0.6667, 0.349], ["N", 0.3333, 1.0, 0.349], ["N", 0.1667, 0.1667, 0.349], ["N", 0.3333, 0.5, 0.349], ["N", 0.5, 0.8333, 0.349], ["N", 0.5, 0.3333, 0.349], ["N", 0.6667, 0.6667, 0.349], ["N", 0.8333, 1.0, 0.349], ["N", 0.6667, 0.1667, 0.349], ["N", 0.8333, 0.5, 0.349], ["N", 0.0, 0.8333, 0.349], ["N", 1.0, 0.3333, 0.349], ["H", 0.3333, 1.0, 0.3281], ["H", 0.1667, 0.1667, 0.3281], ["H", 0.3333, 0.5, 0.3281], ["H", 0.5, 0.8333, 0.3281], ["H", 0.6667, 0.6667, 0.3281], ["H", 0.6667, 0.1667, 0.3281], ["H", 0.8333, 0.5, 0.3281], ["H", 0.0, 0.8333, 0.3281], ["H", 1.0, 0.3333, 0.3281], ["Ga", 0.0016, 0.5022, 0.0003], ["Ga", 0.1709, 0.8342, 0.9996], ["Ga", 0.9912, 0.9931, 0.9978], ["Ga", 0.1647, 0.3301, 0.9969], ["Ga", 0.3328, 0.6644, 0.0074], ["Ga", 0.3334, 0.1612, 0.9973], ["Ga", 0.5031, 0.5011, 0.9994], ["Ga", 0.665, 0.8297, 0.0025], ["Ga", 0.5029, 0.9946, 0.9981], ["Ga", 0.6666, 0.3311, 0.0082], ["Ga", 0.8338, 0.6635, 0.0034], ["Ga", 0.8342, 0.1665, 0.999], ["N", 0.1673, 0.6668, 0.0142], ["N", 0.3391, 0.0005, 0.0123], ["N", 0.1653, 0.1625, 0.0106], ["N", 0.3329, 0.4954, 0.012], ["N", 0.4993, 0.8308, 0.0145], ["N", 0.4975, 0.3311, 0.0123], ["N", 0.6654, 0.6632, 0.0149], ["N", 0.8307, 0.9998, 0.0133], ["N", 0.6662, 0.163, 0.013], ["N", 0.8344, 0.4967, 0.015], ["N", 0.0026, 0.8333, 0.0129], ["N", 0.0013, 0.3334, 0.0123], ["Ga", 0.1654, 0.6672, 0.0543], ["Ga", 0.3344, 0.0006, 0.0525], ["Ga", 0.1661, 0.1657, 0.0518], ["Ga", 0.3327, 0.4971, 0.0535], ["Ga", 0.5013, 0.8348, 0.0545], ["Ga", 0.4972, 0.3326, 0.0537], ["Ga", 0.6662, 0.6661, 0.0542], ["Ga", 0.8343, 0.0006, 0.0532], ["Ga", 0.6669, 0.1638, 0.0539], ["Ga", 0.8352, 0.501, 0.055], ["Ga", 0.0014, 0.835, 0.0531], ["Ga", 0.0005, 0.3331, 0.0526], ["N", 0.0, 0.5, 0.0663], ["N", 0.1667, 0.8333, 0.0663], ["N", 0.0, 0.0, 0.0663], ["N", 0.1667, 0.3333, 0.0663], ["N", 0.3333, 0.6667, 0.0663], ["N", 0.3333, 0.1667, 0.0663], ["N", 0.5, 0.5, 0.0663], ["N", 0.6667, 0.8333, 0.0663], ["N", 0.5, 0.0, 0.0663], ["N", 0.6667, 0.3333, 0.0663], ["N", 0.8333, 0.6667, 0.0663], ["N", 0.8333, 0.1667, 0.0663], ["Ga", 0.0, 0.5, 0.1064], ["Ga", 0.1667, 0.8333, 0.1064], ["Ga", 0.0, 0.0, 0.1064], ["Ga", 0.1667, 0.3333, 0.1064], ["Ga", 0.3333, 0.6667, 0.1064], ["Ga", 0.3333, 0.1667, 0.1064], ["Ga", 0.5, 0.5, 0.1064], ["Ga", 0.6667, 0.8333, 0.1064], ["Ga", 0.5, 0.0, 0.1064], ["Ga", 0.6667, 0.3333, 0.1064], ["Ga", 0.8333, 0.6667, 0.1064], ["Ga", 0.8333, 0.1667, 0.1064], ["N", 0.1667, 0.6667, 0.1196], ["N", 0.3333, 1.0, 0.1196], ["N", 0.1667, 0.1667, 0.1196], ["N", 0.3333, 0.5, 0.1196], ["N", 0.5, 0.8333, 0.1196], ["N", 0.5, 0.3333, 0.1196], ["N", 0.6667, 0.6667, 0.1196], ["N", 0.8333, 1.0, 0.1196], ["N", 0.6667, 0.1667, 0.1196], ["N", 0.8333, 0.5, 0.1196], ["N", 0.0, 0.8333, 0.1196], ["N", 1.0, 0.3333, 0.1196], ["Ga", 0.1667, 0.6667, 0.1597], ["Ga", 0.3333, 1.0, 0.1597], ["Ga", 0.1667, 0.1667, 0.1597], ["Ga", 0.3333, 0.5, 0.1597], ["Ga", 0.5, 0.8333, 0.1597], ["Ga", 0.5, 0.3333, 0.1597], ["Ga", 0.6667, 0.6667, 0.1597], ["Ga", 0.8333, 1.0, 0.1597], ["Ga", 0.6667, 0.1667, 0.1597], ["Ga", 0.8333, 0.5, 0.1597], ["Ga", 0.0, 0.8333, 0.1597], ["Ga", 1.0, 0.3333, 0.1597], ["N", 0.0, 0.5, 0.1728], ["N", 0.1667, 0.8333, 0.1728], ["N", 0.0, 0.0, 0.1728], ["N", 0.1667, 0.3333, 0.1728], ["N", 0.3333, 0.6667, 0.1728], ["N", 0.3333, 0.1667, 0.1728], ["N", 0.5, 0.5, 0.1728], ["N", 0.6667, 0.8333, 0.1728], ["N", 0.5, 0.0, 0.1728], ["N", 0.6667, 0.3333, 0.1728], ["N", 0.8333, 0.6667, 0.1728], ["N", 0.8333, 0.1667, 0.1728], ["Ga", 0.0, 0.5, 0.2129], ["Ga", 0.1667, 0.8333, 0.2129], ["Ga", 0.0, 0.0, 0.2129], ["Ga", 0.1667, 0.3333, 0.2129], ["Ga", 0.3333, 0.6667, 0.2129], ["Ga", 0.3333, 0.1667, 0.2129], ["Ga", 0.5, 0.5, 0.2129], ["Ga", 0.6667, 0.8333, 0.2129], ["Ga", 0.5, 0.0, 0.2129], ["Ga", 0.6667, 0.3333, 0.2129], ["Ga", 0.8333, 0.6667, 0.2129], ["Ga", 0.8333, 0.1667, 0.2129], ["N", 0.1667, 0.6667, 0.226], ["N", 0.3333, 1.0, 0.226], ["N", 0.1667, 0.1667, 0.226], ["N", 0.3333, 0.5, 0.226], ["N", 0.5, 0.8333, 0.226], ["N", 0.5, 0.3333, 0.226], ["N", 0.6667, 0.6667, 0.226], ["N", 0.8333, 1.0, 0.226], ["N", 0.6667, 0.1667, 0.226], ["N", 0.8333, 0.5, 0.226], ["N", 0.0, 0.8333, 0.226], ["N", 1.0, 0.3333, 0.226], ["H", 0.3333, 1.0, 0.2469], ["H", 0.1667, 0.1667, 0.2469], ["H", 0.3333, 0.5, 0.2469], ["H", 0.5, 0.8333, 0.2469], ["H", 0.6667, 0.6667, 0.2469], ["H", 0.6667, 0.1667, 0.2469], ["H", 0.8333, 0.5, 0.2469], ["H", 0.0, 0.8333, 0.2469], ["H", 1.0, 0.3333, 0.2469], ["O", 0.524, 0.9679, 0.962], ["O", 0.8821, 0.3245, 0.7686], ["La", 0.4516, 0.7645, 0.8676], ["Al", 0.6533, 0.5891, 0.8109], ["La", 0.3201, 0.5224, 0.721], ["La", 0.3525, 0.1026, 0.6281], ["O", 0.6851, 0.0396, 0.7895], ["O", 0.622, 0.2939, 0.6126], ["La", 0.753, 0.6414, 0.7487], ["La", 0.3795, 0.4122, 0.8655], ["La", 0.1935, 0.6482, 0.6476], ["O", 0.2066, 0.9373, 0.7163], ["O", 0.9554, 0.9787, 0.9605], ["O", 0.318, 0.2337, 0.8985], ["O", 0.4547, 0.0909, 0.6647], ["O", 0.4218, 0.7664, 0.8168], ["O", 0.572, 0.187, 0.9182], ["O", 0.345, 0.6574, 0.6143], ["O", 0.1428, 0.9408, 0.9138], ["La", 0.9446, 0.1555, 0.7674], ["La", 0.9113, 0.1192, 0.86], ["O", 0.766, 0.7344, 0.921], ["O", 0.4555, 0.4521, 0.6133], ["Al", 0.1531, 0.1595, 0.813], ["La", 0.4759, 0.0037, 0.8175], ["La", 0.9592, 0.8452, 0.6414], ["O", 0.5817, 0.7018, 0.7312], ["O", 0.6092, 0.4355, 0.8838], ["O", 0.5924, 0.4508, 0.7865], ["O", 0.1602, 0.3329, 0.9592], ["O", 0.5291, 0.5147, 0.9616], ["O", 0.3307, 0.5734, 0.7652], ["La", 0.0671, 0.5864, 0.8687], ["La", 0.9908, 0.711, 0.9345], ["La", 0.1407, 0.134, 0.9337], ["O", 0.1718, 0.1064, 0.6591], ["O", 0.744, 0.7408, 0.6642], ["O", 0.5403, 0.8534, 0.6714], ["La", 0.0563, 0.2312, 0.6371], ["Al", 0.6838, 0.6716, 0.9528], ["O", 0.006, 0.7657, 0.8629], ["O", 0.8117, 0.6406, 0.9666], ["O", 0.8647, 0.3065, 0.8525], ["O", 0.8906, 0.1068, 0.6702], ["O", 0.1021, 0.275, 0.7269], ["La", 0.9237, 0.2905, 0.6994], ["La", 0.7563, 0.9767, 0.9341], ["O", 0.47, 0.0215, 0.8636], ["O", 0.497, 0.6152, 0.8908], ["La", 0.7288, 0.6805, 0.8752], ["O", 0.1871, 0.8345, 0.9625], ["O", 0.2348, 0.9176, 0.8162], ["O", 0.9319, 0.5029, 0.9071], ["La", 0.5439, 0.7963, 0.7739], ["La", 0.8382, 0.4015, 0.8103], ["O", 0.7589, 0.2943, 0.6691], ["La", 0.6548, 0.0586, 0.6415], ["O", 0.1708, 0.8602, 0.6159], ["O", 0.0034, 0.5308, 0.9638], ["O", 0.1102, 0.4163, 0.6674], ["La", 0.0205, 0.6982, 0.7109], ["La", 0.5122, 0.3498, 0.9284], ["La", 0.6396, 0.1667, 0.7549], ["O", 0.5923, 0.264, 0.8262], ["La", 0.3712, 0.968, 0.9324], ["O", 0.4389, 0.9172, 0.7518], ["O", 0.2317, 0.6824, 0.7007], ["O", 0.103, 0.0583, 0.7825], ["La", 0.5883, 0.3382, 0.691], ["La", 0.2314, 0.9483, 0.7654], ["O", 0.7938, 0.5854, 0.827], ["O", 0.9595, 0.1579, 0.9068], ["O", 0.442, 0.1482, 0.781], ["O", 0.2473, 0.5276, 0.8562], ["La", 0.5495, 0.666, 0.6372], ["O", 0.5069, 0.1673, 0.7192], ["O", 0.3492, 0.1637, 0.9592], ["O", 0.0699, 0.2623, 0.8095], ["O", 0.0273, 0.5054, 0.6128], ["O", 0.673, 0.8621, 0.6128], ["O", 0.3331, 0.2756, 0.8192], ["O", 0.5462, 0.5899, 0.8365], ["La", 0.7412, 0.883, 0.699], ["O", 0.4747, 0.9953, 0.6113], ["O", 0.0556, 0.5811, 0.819], ["O", 0.8208, 0.6568, 0.6129], ["O", 0.7314, 0.7425, 0.7902], ["La", 0.4113, 0.9268, 0.703], ["O", 0.3886, 0.3669, 0.7009], ["La", 0.2266, 0.5266, 0.8081], ["La", 0.6521, 0.2555, 0.8744], ["La", 0.1982, 0.1451, 0.7038], ["O", 0.6526, 0.8006, 0.9653], ["O", 0.003, 0.7372, 0.7657], ["La", 0.8253, 0.46, 0.6335], ["O", 0.8524, 0.1922, 0.6129], ["O", 0.83, 0.1713, 0.9612], ["O", 0.0707, 0.0485, 0.8417], ["O", 0.7208, 0.9188, 0.8741], ["O", 0.2635, 0.7767, 0.8901], ["O", 0.8972, 0.8229, 0.7177], ["O", 0.7791, 0.4854, 0.7187], ["Al", 0.4818, 0.2891, 0.8028], ["La", 0.9897, 0.7955, 0.8137], ["O", 0.7728, 0.0875, 0.7277], ["La", 0.9855, 0.3629, 0.9358], ["La", 0.216, 0.9705, 0.8695], ["O", 0.0296, 0.0368, 0.6106], ["O", 0.9971, 0.6652, 0.6631]]}, "structure_after_r2scan": {"lattice_angstrom": [[9.567, 5.524, 0.0], [-9.567, 5.524, 0.0], [0.0, 0.0, 48.799]], "sites_fractional": [["Ga", 0.0066, 0.5048, 0.5755], ["Ga", 0.1633, 0.8344, 0.5788], ["Ga", 0.9972, 0.9999, 0.5751], ["Ga", 0.1692, 0.3388, 0.5665], ["Ga", 0.3356, 0.6705, 0.5775], ["Ga", 0.3337, 0.1693, 0.5644], ["Ga", 0.495, 0.4942, 0.5775], ["Ga", 0.6675, 0.8388, 0.5761], ["Ga", 0.4987, 0.9975, 0.575], ["Ga", 0.6588, 0.324, 0.5762], ["Ga", 0.8286, 0.6644, 0.576], ["Ga", 0.8335, 0.1677, 0.5761], ["N", 0.1705, 0.6735, 0.5628], ["N", 0.3292, 0.9988, 0.5616], ["N", 0.1652, 0.1686, 0.56], ["N", 0.3358, 0.5047, 0.5613], ["N", 0.4989, 0.8329, 0.5617], ["N", 0.5015, 0.3358, 0.5604], ["N", 0.6615, 0.6651, 0.5631], ["N", 0.8345, 0.0032, 0.5616], ["N", 0.6662, 0.164, 0.5616], ["N", 0.8312, 0.4953, 0.5633], ["N", 0.9982, 0.8326, 0.5626], ["N", 0.0002, 0.3353, 0.5612], ["Ga", 0.168, 0.6682, 0.5229], ["Ga", 0.3326, 0.9956, 0.5212], ["Ga", 0.1637, 0.1651, 0.5196], ["Ga", 0.3369, 0.5041, 0.5214], ["Ga", 0.5002, 0.8329, 0.5224], ["Ga", 0.5042, 0.3376, 0.5207], ["Ga", 0.6665, 0.6673, 0.523], ["Ga", 0.8324, 0.0, 0.5222], ["Ga", 0.6666, 0.1662, 0.5222], ["Ga", 0.8331, 0.4997, 0.523], ["Ga", 0.9999, 0.8323, 0.5228], ["Ga", 0.997, 0.3334, 0.5211], ["N", 0.0, 0.5, 0.5086], ["N", 0.1667, 0.8333, 0.5086], ["N", 0.0, 0.0, 0.5086], ["N", 0.1667, 0.3333, 0.5086], ["N", 0.3333, 0.6667, 0.5086], ["N", 0.3333, 0.1667, 0.5086], ["N", 0.5, 0.5, 0.5086], ["N", 0.6667, 0.8333, 0.5086], ["N", 0.5, 0.0, 0.5086], ["N", 0.6667, 0.3333, 0.5086], ["N", 0.8333, 0.6667, 0.5086], ["N", 0.8333, 0.1667, 0.5086], ["Ga", 0.0, 0.5, 0.4685], ["Ga", 0.1667, 0.8333, 0.4685], ["Ga", 0.0, 0.0, 0.4685], ["Ga", 0.1667, 0.3333, 0.4685], ["Ga", 0.3333, 0.6667, 0.4685], ["Ga", 0.3333, 0.1667, 0.4685], ["Ga", 0.5, 0.5, 0.4685], ["Ga", 0.6667, 0.8333, 0.4685], ["Ga", 0.5, 0.0, 0.4685], ["Ga", 0.6667, 0.3333, 0.4685], ["Ga", 0.8333, 0.6667, 0.4685], ["Ga", 0.8333, 0.1667, 0.4685], ["N", 0.1667, 0.6667, 0.4554], ["N", 0.3333, 1.0, 0.4554], ["N", 0.1667, 0.1667, 0.4554], ["N", 0.3333, 0.5, 0.4554], ["N", 0.5, 0.8333, 0.4554], ["N", 0.5, 0.3333, 0.4554], ["N", 0.6667, 0.6667, 0.4554], ["N", 0.8333, 1.0, 0.4554], ["N", 0.6667, 0.1667, 0.4554], ["N", 0.8333, 0.5, 0.4554], ["N", 0.0, 0.8333, 0.4554], ["N", 1.0, 0.3333, 0.4554], ["Ga", 0.1667, 0.6667, 0.4153], ["Ga", 0.3333, 1.0, 0.4153], ["Ga", 0.1667, 0.1667, 0.4153], ["Ga", 0.3333, 0.5, 0.4153], ["Ga", 0.5, 0.8333, 0.4153], ["Ga", 0.5, 0.3333, 0.4153], ["Ga", 0.6667, 0.6667, 0.4153], ["Ga", 0.8333, 1.0, 0.4153], ["Ga", 0.6667, 0.1667, 0.4153], ["Ga", 0.8333, 0.5, 0.4153], ["Ga", 0.0, 0.8333, 0.4153], ["Ga", 1.0, 0.3333, 0.4153], ["N", 0.0, 0.5, 0.4022], ["N", 0.1667, 0.8333, 0.4022], ["N", 0.0, 0.0, 0.4022], ["N", 0.1667, 0.3333, 0.4022], ["N", 0.3333, 0.6667, 0.4022], ["N", 0.3333, 0.1667, 0.4022], ["N", 0.5, 0.5, 0.4022], ["N", 0.6667, 0.8333, 0.4022], ["N", 0.5, 0.0, 0.4022], ["N", 0.6667, 0.3333, 0.4022], ["N", 0.8333, 0.6667, 0.4022], ["N", 0.8333, 0.1667, 0.4022], ["Ga", 0.0, 0.5, 0.3621], ["Ga", 0.1667, 0.8333, 0.3621], ["Ga", 0.0, 0.0, 0.3621], ["Ga", 0.1667, 0.3333, 0.3621], ["Ga", 0.3333, 0.6667, 0.3621], ["Ga", 0.3333, 0.1667, 0.3621], ["Ga", 0.5, 0.5, 0.3621], ["Ga", 0.6667, 0.8333, 0.3621], ["Ga", 0.5, 0.0, 0.3621], ["Ga", 0.6667, 0.3333, 0.3621], ["Ga", 0.8333, 0.6667, 0.3621], ["Ga", 0.8333, 0.1667, 0.3621], ["N", 0.1667, 0.6667, 0.349], ["N", 0.3333, 1.0, 0.349], ["N", 0.1667, 0.1667, 0.349], ["N", 0.3333, 0.5, 0.349], ["N", 0.5, 0.8333, 0.349], ["N", 0.5, 0.3333, 0.349], ["N", 0.6667, 0.6667, 0.349], ["N", 0.8333, 1.0, 0.349], ["N", 0.6667, 0.1667, 0.349], ["N", 0.8333, 0.5, 0.349], ["N", 0.0, 0.8333, 0.349], ["N", 1.0, 0.3333, 0.349], ["H", 0.3333, 1.0, 0.3281], ["H", 0.1667, 0.1667, 0.3281], ["H", 0.3333, 0.5, 0.3281], ["H", 0.5, 0.8333, 0.3281], ["H", 0.6667, 0.6667, 0.3281], ["H", 0.6667, 0.1667, 0.3281], ["H", 0.8333, 0.5, 0.3281], ["H", 0.0, 0.8333, 0.3281], ["H", 1.0, 0.3333, 0.3281], ["Ga", 0.002, 0.5033, 0.0002], ["Ga", 0.1713, 0.8356, 0.9989], ["Ga", 0.9922, 0.9943, 0.9978], ["Ga", 0.1647, 0.3322, 0.9969], ["Ga", 0.3341, 0.6668, 0.0064], ["Ga", 0.3329, 0.1631, 0.9972], ["Ga", 0.5047, 0.5038, 0.9994], ["Ga", 0.6665, 0.8326, 0.002], ["Ga", 0.5018, 0.9958, 0.9974], ["Ga", 0.6674, 0.3326, 0.0071], ["Ga", 0.8351, 0.6655, 0.003], ["Ga", 0.8346, 0.1677, 0.9983], ["N", 0.1687, 0.6685, 0.0141], ["N", 0.339, 0.0022, 0.0124], ["N", 0.1656, 0.1645, 0.011], ["N", 0.3341, 0.4978, 0.0122], ["N", 0.5003, 0.8327, 0.0143], ["N", 0.4985, 0.333, 0.0124], ["N", 0.6671, 0.6661, 0.015], ["N", 0.8319, 0.0018, 0.0134], ["N", 0.6661, 0.1643, 0.0128], ["N", 0.8344, 0.4981, 0.015], ["N", 0.0036, 0.8345, 0.0131], ["N", 0.0011, 0.3345, 0.0126], ["Ga", 0.1657, 0.6675, 0.0539], ["Ga", 0.3344, 0.0007, 0.0521], ["Ga", 0.166, 0.1659, 0.0515], ["Ga", 0.3327, 0.4976, 0.0531], ["Ga", 0.5013, 0.8349, 0.054], ["Ga", 0.4974, 0.3327, 0.0533], ["Ga", 0.6665, 0.6666, 0.0539], ["Ga", 0.8344, 0.0009, 0.0529], ["Ga", 0.6668, 0.164, 0.0533], ["Ga", 0.8349, 0.501, 0.0545], ["Ga", 0.0016, 0.8352, 0.0528], ["Ga", 0.0003, 0.333, 0.0523], ["N", 0.0, 0.5, 0.0663], ["N", 0.1667, 0.8333, 0.0663], ["N", 0.0, 0.0, 0.0663], ["N", 0.1667, 0.3333, 0.0663], ["N", 0.3333, 0.6667, 0.0663], ["N", 0.3333, 0.1667, 0.0663], ["N", 0.5, 0.5, 0.0663], ["N", 0.6667, 0.8333, 0.0663], ["N", 0.5, 0.0, 0.0663], ["N", 0.6667, 0.3333, 0.0663], ["N", 0.8333, 0.6667, 0.0663], ["N", 0.8333, 0.1667, 0.0663], ["Ga", 0.0, 0.5, 0.1064], ["Ga", 0.1667, 0.8333, 0.1064], ["Ga", 0.0, 0.0, 0.1064], ["Ga", 0.1667, 0.3333, 0.1064], ["Ga", 0.3333, 0.6667, 0.1064], ["Ga", 0.3333, 0.1667, 0.1064], ["Ga", 0.5, 0.5, 0.1064], ["Ga", 0.6667, 0.8333, 0.1064], ["Ga", 0.5, 0.0, 0.1064], ["Ga", 0.6667, 0.3333, 0.1064], ["Ga", 0.8333, 0.6667, 0.1064], ["Ga", 0.8333, 0.1667, 0.1064], ["N", 0.1667, 0.6667, 0.1196], ["N", 0.3333, 1.0, 0.1196], ["N", 0.1667, 0.1667, 0.1196], ["N", 0.3333, 0.5, 0.1196], ["N", 0.5, 0.8333, 0.1196], ["N", 0.5, 0.3333, 0.1196], ["N", 0.6667, 0.6667, 0.1196], ["N", 0.8333, 1.0, 0.1196], ["N", 0.6667, 0.1667, 0.1196], ["N", 0.8333, 0.5, 0.1196], ["N", 0.0, 0.8333, 0.1196], ["N", 1.0, 0.3333, 0.1196], ["Ga", 0.1667, 0.6667, 0.1597], ["Ga", 0.3333, 1.0, 0.1597], ["Ga", 0.1667, 0.1667, 0.1597], ["Ga", 0.3333, 0.5, 0.1597], ["Ga", 0.5, 0.8333, 0.1597], ["Ga", 0.5, 0.3333, 0.1597], ["Ga", 0.6667, 0.6667, 0.1597], ["Ga", 0.8333, 1.0, 0.1597], ["Ga", 0.6667, 0.1667, 0.1597], ["Ga", 0.8333, 0.5, 0.1597], ["Ga", 0.0, 0.8333, 0.1597], ["Ga", 1.0, 0.3333, 0.1597], ["N", 0.0, 0.5, 0.1728], ["N", 0.1667, 0.8333, 0.1728], ["N", 0.0, 0.0, 0.1728], ["N", 0.1667, 0.3333, 0.1728], ["N", 0.3333, 0.6667, 0.1728], ["N", 0.3333, 0.1667, 0.1728], ["N", 0.5, 0.5, 0.1728], ["N", 0.6667, 0.8333, 0.1728], ["N", 0.5, 0.0, 0.1728], ["N", 0.6667, 0.3333, 0.1728], ["N", 0.8333, 0.6667, 0.1728], ["N", 0.8333, 0.1667, 0.1728], ["Ga", 0.0, 0.5, 0.2129], ["Ga", 0.1667, 0.8333, 0.2129], ["Ga", 0.0, 0.0, 0.2129], ["Ga", 0.1667, 0.3333, 0.2129], ["Ga", 0.3333, 0.6667, 0.2129], ["Ga", 0.3333, 0.1667, 0.2129], ["Ga", 0.5, 0.5, 0.2129], ["Ga", 0.6667, 0.8333, 0.2129], ["Ga", 0.5, 0.0, 0.2129], ["Ga", 0.6667, 0.3333, 0.2129], ["Ga", 0.8333, 0.6667, 0.2129], ["Ga", 0.8333, 0.1667, 0.2129], ["N", 0.1667, 0.6667, 0.226], ["N", 0.3333, 1.0, 0.226], ["N", 0.1667, 0.1667, 0.226], ["N", 0.3333, 0.5, 0.226], ["N", 0.5, 0.8333, 0.226], ["N", 0.5, 0.3333, 0.226], ["N", 0.6667, 0.6667, 0.226], ["N", 0.8333, 1.0, 0.226], ["N", 0.6667, 0.1667, 0.226], ["N", 0.8333, 0.5, 0.226], ["N", 0.0, 0.8333, 0.226], ["N", 1.0, 0.3333, 0.226], ["H", 0.3333, 1.0, 0.2469], ["H", 0.1667, 0.1667, 0.2469], ["H", 0.3333, 0.5, 0.2469], ["H", 0.5, 0.8333, 0.2469], ["H", 0.6667, 0.6667, 0.2469], ["H", 0.6667, 0.1667, 0.2469], ["H", 0.8333, 0.5, 0.2469], ["H", 0.0, 0.8333, 0.2469], ["H", 1.0, 0.3333, 0.2469], ["O", 0.5167, 0.9671, 0.9615], ["O", 0.8798, 0.3354, 0.7673], ["La", 0.4468, 0.7707, 0.8681], ["Al", 0.6497, 0.5997, 0.8109], ["La", 0.3262, 0.5411, 0.7207], ["La", 0.3526, 0.1063, 0.6287], ["O", 0.6814, 0.0612, 0.7897], ["O", 0.6228, 0.2964, 0.6129], ["La", 0.7405, 0.6402, 0.7488], ["La", 0.373, 0.42, 0.8649], ["La", 0.1933, 0.6525, 0.6482], ["O", 0.198, 0.9343, 0.7163], ["O", 0.9589, 0.9774, 0.961], ["O", 0.3099, 0.2403, 0.898], ["O", 0.4551, 0.0937, 0.6649], ["O", 0.4223, 0.7792, 0.8167], ["O", 0.5699, 0.1969, 0.9189], ["O", 0.3447, 0.6592, 0.6144], ["O", 0.143, 0.9487, 0.9142], ["La", 0.9426, 0.1676, 0.767], ["La", 0.9051, 0.1255, 0.8605], ["O", 0.7663, 0.7379, 0.9208], ["O", 0.4573, 0.4551, 0.6134], ["Al", 0.1483, 0.1713, 0.8127], ["La", 0.472, 0.0156, 0.8173], ["La", 0.9598, 0.8442, 0.6425], ["O", 0.579, 0.7132, 0.7317], ["O", 0.6036, 0.4405, 0.8839], ["O", 0.5836, 0.4606, 0.7869], ["O", 0.1595, 0.3388, 0.9598], ["O", 0.5323, 0.5207, 0.9621], ["O", 0.3309, 0.5951, 0.7651], ["La", 0.063, 0.5953, 0.8683], ["La", 0.9926, 0.7197, 0.9332], ["La", 0.1373, 0.1382, 0.9336], ["O", 0.1793, 0.1154, 0.6599], ["O", 0.7441, 0.7454, 0.664], ["O", 0.5389, 0.8548, 0.6718], ["La", 0.0552, 0.2298, 0.6384], ["Al", 0.6865, 0.6771, 0.9525], ["O", 0.9985, 0.7734, 0.8639], ["O", 0.8139, 0.6457, 0.9665], ["O", 0.8606, 0.31, 0.8527], ["O", 0.8877, 0.1089, 0.6707], ["O", 0.1057, 0.2794, 0.7267], ["La", 0.9246, 0.2967, 0.6999], ["La", 0.7521, 0.9776, 0.9316], ["O", 0.4598, 0.0307, 0.8642], ["O", 0.4907, 0.6185, 0.8914], ["La", 0.725, 0.6806, 0.8747], ["O", 0.188, 0.8363, 0.9623], ["O", 0.2293, 0.9272, 0.8165], ["O", 0.9317, 0.5098, 0.9074], ["La", 0.5466, 0.8139, 0.774], ["La", 0.8342, 0.4022, 0.8099], ["O", 0.7563, 0.2942, 0.6697], ["La", 0.6549, 0.062, 0.6422], ["O", 0.1714, 0.8599, 0.6162], ["O", 0.0008, 0.5316, 0.9641], ["O", 0.103, 0.4204, 0.6667], ["La", 0.0185, 0.6988, 0.7131], ["La", 0.5045, 0.3561, 0.9276], ["La", 0.6342, 0.1832, 0.7529], ["O", 0.5886, 0.2761, 0.8267], ["La", 0.3694, 0.9727, 0.9306], ["O", 0.4384, 0.9341, 0.7515], ["O", 0.2333, 0.6888, 0.7003], ["O", 0.0983, 0.0683, 0.7826], ["La", 0.5891, 0.3491, 0.6905], ["La", 0.2309, 0.9646, 0.7649], ["O", 0.7877, 0.5911, 0.827], ["O", 0.9566, 0.1639, 0.9074], ["O", 0.4409, 0.1605, 0.7814], ["O", 0.2438, 0.5381, 0.856], ["La", 0.5483, 0.6686, 0.6383], ["O", 0.4715, 0.179, 0.7196], ["O", 0.3459, 0.169, 0.9596], ["O", 0.0681, 0.2763, 0.8088], ["O", 0.0289, 0.5093, 0.6125], ["O", 0.6738, 0.8625, 0.613], ["O", 0.3284, 0.2841, 0.8196], ["O", 0.5468, 0.6042, 0.8371], ["La", 0.7413, 0.8888, 0.6993], ["O", 0.4758, 0.9975, 0.6115], ["O", 0.0479, 0.5901, 0.8188], ["O", 0.8247, 0.6579, 0.6132], ["O", 0.7294, 0.7517, 0.7902], ["La", 0.4069, 0.9324, 0.7032], ["O", 0.4004, 0.3953, 0.6987], ["La", 0.2248, 0.5423, 0.8073], ["La", 0.6464, 0.26, 0.8742], ["La", 0.2235, 0.1659, 0.7048], ["O", 0.6554, 0.806, 0.9651], ["O", 0.002, 0.7418, 0.7649], ["La", 0.8285, 0.4593, 0.6341], ["O", 0.8528, 0.195, 0.613], ["O", 0.829, 0.1736, 0.9611], ["O", 0.0679, 0.0652, 0.8422], ["O", 0.7109, 0.9343, 0.8794], ["O", 0.2598, 0.7811, 0.8918], ["O", 0.8819, 0.8091, 0.7175], ["O", 0.7668, 0.4716, 0.7211], ["Al", 0.4778, 0.2997, 0.8033], ["La", 0.986, 0.7957, 0.8123], ["O", 0.764, 0.0934, 0.7275], ["La", 0.9834, 0.3677, 0.9353], ["La", 0.2096, 0.9823, 0.8685], ["O", 0.0345, 0.0387, 0.6109], ["O", 0.9935, 0.6633, 0.6638]]}, "definitions": "The barrier for holes is the channel's valence edge less the insulator's, and that for electrons is the insulator's conduction edge less the channel's. By our own rule, the glass's valence edge passes over one filled level for every 20 anions, which in oxides usually puts it 0.2 to 0.7 eV under the highest, and with nitrogen can put it further. Its conduction edge passes over up to as many empty levels that are spread over fewer than ten atoms.", "run_times": ["r²SCAN and HSE06 on the channel's crystal (4 atoms): 11 s on 16 vCPUs (Intel Xeon).", "melt, quench and vibrations of the glass with PET-MAD, 6 runs (95 atoms): 807 to 944 s each on 4 vCPUs (Intel Xeon).", "r²SCAN relaxation of the glass in the DFT code, 6 runs (95 atoms): 131 to 1,472 s each on 16 vCPUs (AMD EPYC, Intel Xeon).", "levels of the glass in the DFT code, once with HSE06 and twice with dielectric-dependent PBE0, 6 runs (95 atoms): 270 to 1,296 s each on 16 vCPUs (AMD EPYC, Intel Xeon).", "melt and quench of the insulator on the channel with PET-MAD, 10 runs (277 atoms): 631 to 1,499 s each on 16 vCPUs (AMD EPYC, Intel Xeon).", "r²SCAN relaxation of the stack in the DFT code, 10 runs (367 atoms): 389 to 1,281 s each on 16 vCPUs (AMD EPYC, Intel Xeon)."]}